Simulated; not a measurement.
{"formula": "V2O5", "space_group": "Pnma", "property": "Seebeck coefficient against doping and temperature", "of": {"carriers": "holes"}, "method": {"name": "Boltzmann equation at a constant relaxation time, on HSE06's bands with spin–orbit coupling, as our own script fitted them to its levels and r²SCAN's", "program": "The DFT code and BoltzTraP2 26.3.1"}, "notes": ["BoltzTraP2 interpolated the bands from 100 k-points that symmetry leaves distinct, and misses further points near the edges by about 2 meV.", "Each mass is that of one parabolic band with as many holes and the same conductivity or Seebeck coefficient.", "The values without an axis are for grains of all orientations side by side.", "While one sign of carrier conducts, the coefficient depends on how the relaxation time changes with energy, and not on its length. The second set of values has scattering in proportion to the density of states, which in doped crystals missed measurements by more, nearly always falling short, and sometimes had the wrong sign.", "Doping only moves the Fermi level in the static crystal's bands, which is crude at 10²¹ per cm³. Phonon drag and polarons are left out, and whether the crystal can be so doped or so heated isn't calculated.", "The remaining notes are on the crystal's structure and ground state.", "In our tests on thirteen oxides of pentavalent V, the gap in r²SCAN was from 13% narrower than the measured one to 30% wider, and more often wider."], "caution": "Some of these results are doubtful; see the notes after them.", "structure": {"cell": {"a": 9.897, "b": 3.555, "c": 9.849}, "sites": [["V", "4c", 0.0703, 0.25, 0.1064], ["V", "4c", 0.374, 0.25, 0.0168], ["O", "4c", 0.0711, 0.25, 0.5372], ["O", "4c", 0.2441, 0.25, 0.1437], ["O", "4c", 0.2882, 0.25, 0.8826], ["O", "4c", 0.4359, 0.25, 0.544], ["O", "4c", 0.4955, 0.25, 0.2523]], "relaxed_in": "r²SCAN+rVV10", "starting_structure": "a calculated one from the Materials Project"}, "values": {"net_doping_per_cm3": [1e+18, 1e+19, 1e+20, 1e+21], "seebeck_coefficient_microvolt_per_K": {"300 K": [722, 523, 326, 134], "600 K": [795, 597, 398, 204], "900 K": [841, 642, 444, 248]}, "seebeck_coefficient_with_scattering_by_density_of_states_microvolt_per_K": {"300 K": [667, 469, 273, 88], "600 K": [751, 553, 355, 162], "900 K": [804, 606, 408, 213]}, "seebeck_coefficient_by_axis_microvolt_per_K": {"a": {"300 K": [720, 522, 324, 130], "600 K": [786, 588, 390, 193], "900 K": [826, 628, 430, 233]}, "b": {"300 K": [725, 527, 329, 141], "600 K": [802, 604, 406, 212], "900 K": [850, 652, 454, 258]}, "c": {"300 K": [719, 520, 322, 128], "600 K": [796, 598, 400, 207], "900 K": [846, 647, 449, 254]}}, "conductivity_over_relaxation_time_1e18_per_ohm_m_s": {"300 K": [0.0085, 0.085, 0.83, 7.1], "600 K": [0.0051, 0.051, 0.51, 4.5], "900 K": [0.0037, 0.037, 0.36, 3.4]}, "conductivity_over_relaxation_time_by_axis_1e18_per_ohm_m_s": {"a": {"300 K": [0.01, 0.1, 1.0, 8.6], "600 K": [0.006, 0.06, 0.59, 5.2], "900 K": [0.0041, 0.04, 0.4, 3.7]}, "b": {"300 K": [0.011, 0.11, 1.0, 9.0], "600 K": [0.0068, 0.067, 0.67, 6.1], "900 K": [0.005, 0.05, 0.5, 4.7]}, "c": {"300 K": [0.0045, 0.045, 0.44, 3.7], "600 K": [0.0027, 0.027, 0.26, 2.4], "900 K": [0.0019, 0.019, 0.19, 1.8]}}, "fermi_level_below_the_valence_band_top_eV": {"300 K": [-0.16, -0.1, -0.04, 0.04], "600 K": [-0.38, -0.26, -0.14, -0.01], "900 K": [-0.62, -0.44, -0.26, -0.08]}, "conductivity_mass_in_electron_masses": {"300 K": [3.3, 3.3, 3.4, 4.0], "600 K": [5.5, 5.5, 5.6, 6.2], "900 K": [7.7, 7.7, 7.7, 8.3]}, "seebeck_mass_in_electron_masses": {"300 K": [5.9, 5.9, 5.8, 5.2], "600 K": [5.2, 5.2, 5.1, 5.0], "900 K": [4.9, 4.9, 4.9, 4.8]}, "highest_power_factor_over_relaxation_time_1e10_W_per_m_K2_s": {"300 K": 14, "600 K": 19, "900 K": 21}, "doping_at_that_power_factor_per_cm3": {"300 K": 5e+20, "600 K": 1e+21, "900 K": 1e+21}, "seebeck_coefficient_at_that_power_factor_microvolt_per_K": {"300 K": 184, "600 K": 204, "900 K": 248}, "gap_of_these_bands_eV": 3.56}, "ground_state": {"method": "r²SCAN+rVV10", "program": "dft", "energy_above_hull_meV_per_atom": 26, "magnetic_order": "none"}, "notes_on_the_results": {"notes": ["The bands are r²SCAN's, corrected by a fit to HSE06's own levels at 50 k-points. Near the edges the fit misses a point that is left out of it by about 8 meV, on average.", "The bands have a gap of 3.56 eV, against a gap of 2.33 eV in r²SCAN with spin–orbit coupling.", "Within 0.3 eV of their top, the valence bands have maxima at a point near k = (0, 0.32, 0.5) (2 valleys, shared by 2 bands), at the zone-boundary point k = (0.5, 0.5, 0) (one valley, 0.11 eV lower), at the zone-boundary point k = (0, 0.5, 0.5) (one valley, shared by 2 bands, 0.12 eV lower), at a point near k = (0.11, 0.35, 0) (2 valleys, 0.21 eV lower) and further off at other points. Here k is in the reciprocal axes of the conventional cell. Near the valence band's top the fit misses one of HSE06's own levels by 40 meV, so a valley there may be only the fit's, and the holes' masses and coefficients may be well off. Valleys with a barrier of under 15 meV between them count as one.", "The highest power factor is sought among the dopings of 10¹⁷ to 10²¹ per cm³ that give the coefficient the carriers' own sign, and leave the Fermi level within 0.5 eV of the gap. At 600 and 900 K it is still rising at one of those limits.", "The remaining notes are on the crystal's structure and ground state.", "The crystal lies 26 meV per atom above another structure of this formula, one from our own calculations in space group P4/n."], "on_the_method": {"known_error": "In our only tests with gaps over 1 eV in r²SCAN, on three oxides and TiCoSb, whose gaps reach 2.2 eV, it fell short of all 14 measured coefficients, typically by a third."}}, "run_times": {"this_property": ["r²SCAN single point (28 atoms, 32 k-points): 16 s on 4 vCPUs (AMD EPYC).", "r²SCAN single point (28 atoms, 108 k-points): 9 s on 16 vCPUs (AMD EPYC).", "r²SCAN single point with band energies, 3 runs (28 atoms, 32 k-points): from 8 s (bands at 30 k-points) to 13 s (bands at 67 k-points) on 16 vCPUs (AMD EPYC), summing to 29 s.", "r²SCAN+SOC single point with band energies, 5 runs (28 atoms, 32 k-points): from 21 s (bands at 8 k-points) to 55 s (bands at 58 k-points) on 16 vCPUs (AMD EPYC), summing to 3.1 min.", "Gaussian-process model of a hybrid's correction to the bands, 4 runs: 2 to 3 s each on 4 vCPUs (AMD EPYC), summing to 10 s.", "HSE06+SOC single point with band energies, 6 runs (28 atoms, 12 k-points, light settings): from 71 s (bands at 6 k-points) to 2.3 min (bands at 9 k-points) on 32 vCPUs (AMD EPYC), summing to 9.2 min.", "BoltzTraP2, band interpolation and Boltzmann transport (28 atoms, 22 bands, 100 irreducible k-points): 6 s on 4 vCPUs (AMD EPYC).", "BoltzTraP2, band interpolation and search for valleys (28 atoms, 22 bands, 100 irreducible k-points): 3 s on 4 vCPUs (AMD EPYC).", "Together these used 6.0 vCPU-hours."]}}